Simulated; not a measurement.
{"formula": "MnO", "space_group": "R-3m", "property": "relaxed structure and ground state", "method": {"name": "AM05", "program": "VASP 6.6.1", "in_general": "The crystal is relaxed with density functional theory in VASP, a plane-wave PAW code, using AM05, a GGA functional, with spin. DFT starts from a learned potential's guess (PET-MAD or PET-OMat) where that lies near the starting structure, and from the starting structure too where the guess goes far. A few collinear magnetic orders are tried wherever a moment survives, and the relaxation keeps the starting symmetry unless such an order lowers it. All this is at 0 K, for perfectly ordered crystals, without zero-point energy, spin–orbit coupling, a Hubbard U or long-range dispersion forces. VASP gives the energies, forces and stresses, and our own optimiser moves the atoms and the cell, with the stress corrected for the finite cutoff."}, "values": {"volume_Å3_per_atom": 10.42, "density_g_per_cm3": 5.65, "band_gap_eV": 0.91, "least_direct_gap_eV": 1.11, "magnetic_order": "antiferromagnetic", "net_spin_moment_μB_per_formula_unit": 0.0, "largest_atomic_spin_moment_μB": 3.97}, "structure": {"cell": {"a": 3.145, "c": 7.303}, "sites": [["Mn", "3a", 0, 0, 0], ["O", "3b", 0, 0, 0.5]], "relaxed_in": "AM05", "starting_structure": "a measured one from the Crystallography Open Database", "before_relaxation": {"space_group": "Fm-3m", "cell": {"a": 4.446}, "sites": [["Mn", "4a", 0, 0, 0], ["O", "4b", 0.5, 0.5, 0.5]]}}, "measured": ["Measured at an unlisted temperature, in space group Fm-3m: a = 4.446 Å (Zhang, Physics and Chemistry of Minerals, 1999; COD 9006658). The relaxed volume is 5.1% smaller. The relaxed crystal is less symmetric than the measured one: its cell's shape differs by strains of up to 3.6%."], "notes_on_the_results": {"notes": ["Relaxed MnO: space group R-3m, 2 atoms in the primitive cell, 10.42 Å³ per atom, 5.65 g/cm³", "The crystal began in space group Fm-3m with 2 atoms in the primitive cell, and lost some of that symmetry.", "Neighbours: Mn has 6 O at 2.19 Å [MnO₆ octahedron]. O has 6 Mn at 2.19 Å. The shortest Mn–Mn distance is 3.04 Å.", "Elemental O couldn't be calculated in AM05, so there is no formation energy.", "Magnetism: antiferromagnetic, with no net moment. Spins are opposed in all of the Mn–Mn pairs at 3.04 Å and in none at 3.14 Å. The spins form alternating (001) layers, 2.4 Å apart. In the usual cubic axes of the undistorted crystal, they are (111) layers. The pairs that O bridges at over 140° are Mn–O–Mn at 4.37 Å (180°), all opposed. The moments within atomic spheres, whose radii are about 0.4 of each atom's shortest bond and so grow with it, are Mn ±3.97 μB.", "This is the lowest state found from six collinear starts. On the structure relaxed from parallel spins, rougher runs with fewer k-points give the states these energies in meV per Mn, by the share of Mn–Mn pairs that are opposed: this order (half at 3.06 Å and all at 4.33 Å), −105; 2/3 at 3.06 Å and 1/3 at 4.33 Å, −63; 2/3 at 3.06 Å and none at 4.33 Å, −49; 1/3 at 3.06 Å and 1/3 at 4.33 Å, −32; parallel, 0. With each relaxed and with the full k-points, this state lies 124 meV per Mn below parallel spins. The list leaves out further states, from −3.1 up. In the list, the states at −63, −49, −32 and 0 are metals.", "Band gap (AM05): 0.91 eV, indirect. The least direct gap is 1.11 eV. That is in the zone of the magnetic cell, which is twice as large as the crystal's primitive cell and folds its bands."]}, "run_times": {"this_calculation": ["VASP, AM05 single point, 11 runs (spin-polarised): from 11 s (2 atoms, 9×9×9 k-mesh, light settings) to 42 s (8 atoms, 256 k-points, light settings) on 16 vCPUs, summing to 4.0 min.", "The learned potential PET-OMat, finite-difference Hessian to precondition DFT's relaxation, 3 runs: from 7 s (2 atoms) to 9 s (4 atoms) on 4 vCPUs (AMD EPYC), summing to 24 s.", "VASP, AM05 relaxation, 3 runs (spin-polarised): from 56 s (2 atoms, 13×13×13 k-mesh, 4 steps) to 69 s (4 atoms, 108 k-points, 4 steps) on 16 vCPUs (AMD EPYC), summing to 3.1 min.", "VASP, AM05 single point with band energies (4 atoms, 500 k-points, bands at 341 k-points, spin-polarised): 88 s on 16 vCPUs (Intel Xeon).", "Together these used 2.3 vCPU-hours."]}}